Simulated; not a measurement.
{"formula": "C30H26F8S2", "space_group": "P-1", "property": "band gap", "method": {"name": "HSE06, without phonons or spin–orbit coupling, but for the values that name the coupling", "program": "dft", "known_error": ""}, "notes": ["Coordinates of k are in the reciprocal axes of the conventional cell."], "structure": {"cell": {"a": 4.474, "b": 10.56, "c": 13.335, "alpha": 98.66, "beta": 93.62, "gamma": 100.28}, "sites": [["C", "2i", 0.0128, 0.1274, 0.4977], ["C", "2i", 0.2009, 0.9586, 0.5728], ["C", "2i", 0.2156, 0.0925, 0.5708], ["C", "2i", 0.2315, 0.905, 0.7492], ["C", "2i", 0.2396, 0.8458, 0.9256], ["C", "2i", 0.2054, 0.6451, 0.2471], ["C", "2i", 0.2847, 0.535, 0.2788], ["C", "2i", 0.3356, 0.3238, 0.6005], ["C", "2i", 0.3792, 0.9026, 0.6484], ["C", "2i", 0.3556, 0.7695, 0.2904], ["C", "2i", 0.402, 0.7928, 0.0097], ["C", "2i", 0.4078, 0.8527, 0.8301], ["C", "2i", 0.407, 0.2091, 0.6315], ["C", "2i", 0.405, 0.6477, 0.9843], ["C", "2i", 0.482, 0.4482, 0.6449], ["H", "2i", -0.0002, 0.8469, 0.734], ["H", "2i", 0.0124, 0.7848, 0.9048], ["H", "2i", 0.2022, 0.9437, 0.9554], ["H", "2i", 0.2072, 1.005, 0.7785], ["H", "2i", 0.1727, 0.5909, 0.9689], ["H", "2i", 0.2879, 0.811, 0.0791], ["H", "2i", 0.3885, 0.8014, 0.6172], ["H", "2i", 0.3669, 0.0844, 0.1498], ["H", "2i", 0.3634, 0.1525, 0.973], ["H", "2i", 0.4478, 0.7559, 0.7982], ["H", "2i", 0.3851, 0.0466, 0.3392], ["H", "2i", 0.474, 0.3752, 0.0828], ["H", "2i", 0.4823, 0.3865, 0.9528], ["S", "2i", 0.0551, 0.2957, 0.5009], ["F", "2i", -0.0255, 0.6304, 0.1754], ["F", "2i", 0.1337, 0.4167, 0.2369], ["F", "2i", 0.2488, 0.8659, 0.2542], ["F", "2i", 0.3972, 0.5521, 0.6134]], "relaxed_in": "r²SCAN+rVV10", "starting_structure": "a measured one from the Crystallography Open Database"}, "values": {"band_gap_eV": 2.81, "gap_type": "indirect", "valence_top_at": "zone-boundary point k = (0.5, 0, −0.5)", "conduction_bottom_at": "Γ", "least_direct_gap_eV": 3.16, "least_direct_gap_at": "Γ", "band_gap_with_spin_orbit_eV": 2.81}, "ground_state": {"method": "r²SCAN+rVV10", "program": "dft", "energy_above_hull_meV_per_atom": 197, "band_gap_eV": 2.25, "magnetic_order": "none"}, "notes_on_the_results": {"notes": ["Spin–orbit coupling doesn't change the gap in r²SCAN on this structure, and so is taken not to change HSE06's.", "The remaining notes are on the crystal's structure and ground state.", "Its volume ends 5% smaller than in the measured structure from which it began. The calculation leaves out thermal and zero-point expansion."]}, "run_times": {"this_property": ["HSE06 single point with band energies (66 atoms, 20 k-points, bands at 7 k-points): 35 s on 32 vCPUs (Intel Xeon).", "r²SCAN single point, 2 runs (66 atoms): 18 s (20 k-points) and 30 s (72 k-points) on 16 vCPUs (Intel Xeon).", "r²SCAN single point with band energies, 3 runs (66 atoms, 20 k-points): from 18 s (bands at 29 k-points) to 76 s (bands at 100 k-points) on 16 vCPUs (Intel Xeon), summing to 2.1 min.", "r²SCAN+SOC single point with band energies (66 atoms, 20 k-points, with a search for the band edges over many further k-points): 43 s on 16 vCPUs (Intel Xeon).", "Together these used 76 vCPU-minutes.", "Of these, the runs added for a study of the band edges with spin–orbit coupling (methods run: r²SCAN, r²SCAN+SOC) used 58 vCPU-minutes.", "A calculation may also rest on runs that weren't added for it."]}}